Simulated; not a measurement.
{"formula": "MnNiAu", "space_group": "Cmcm", "property": "Bader charges", "method": {"name": "r²SCAN, with Bader's analysis of the density", "program": "our DFT code", "known_error": "In our tests on over 100 crystals, our DFT code's and VASP's mean charges of an element differed by 0.01 e in the median, and by about 0.3 e at most, in perchlorates, where our DFT code's match a calculation with all the electrons."}, "notes": ["A Bader charge is not an oxidation state: in a salt it's usually smaller, and in an alloy it also counts how the atoms share the space.", "Our own script averages the atoms' charges, and gives any maximum of the density on a bond between two like atoms of a non-metal or metalloid to those atoms.", "Electrons between the atoms, as in an electride, count as an atom's unless the density has a maximum there.", "The values leave out spin–orbit coupling.", "The remaining notes are on the crystal's structure and ground state.", "r²SCAN can give a metal moments that are too large, or that the real one lacks, and can choose the wrong order.", "r²SCAN's large moments on Mn made several metals' volumes over 5% too large in our tests."], "structure": {"cell": {"a": 3.82, "b": 11.363, "c": 3.907}, "sites": [["Mn", "4c", 0, 0.1013, 0.25], ["Ni", "4c", 0, 0.7486, 0.25], ["Au", "4c", 0, 0.4094, 0.25]], "relaxed_in": "r²SCAN", "starting_structure": "a calculated one from the Alexandria database"}, "values": {"mean_charges_e": {"Mn": 0.85, "Ni": -0.09, "Au": -0.77}, "mean_basin_volumes_Å3": {"Mn": 11.1, "Ni": 11.9, "Au": 19.4}}, "ground_state": {"method": "r²SCAN", "program": "our DFT code", "energy_above_hull_meV_per_atom": 68, "magnetic_order": "antiferromagnetic"}, "run_times": {"this_property": ["Our DFT code, r²SCAN single point with Bader charges (12 atoms, 486 k-points, spin-polarised): 33 s on 16 vCPUs (AMD EPYC)."]}}